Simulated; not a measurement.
{"formula": "TaOF3", "space_group": "Cmcm", "property": "electric field gradients and quadrupole couplings", "method": {"name": "r²SCAN+rVV10", "program": "dft", "known_error": "In our tests on 74 crystals, 83 quadrupole couplings of various elements lay typically 10% from the measured ones, and within 25% four times in five, though small ones can be far off."}, "notes": ["The gradients are for atoms at rest. Vzz is the tensor's principal value of largest size. A coupling is the size of eQVzz/h, for the isotope's tabulated quadrupole moment Q (Stone, IAEA, INDC(NDS)-0833, 2021). A site's number counts its element's sites in the structure's order.", "Spin–orbit coupling is left out, which can move the gradients at and beside Ta. In our tests it moved some heavy elements' by next to nothing, and Bi's in Bi₂Se₃ by over half.", "The remaining notes are on the crystal's structure and ground state.", "In a wide-gap oxide of Ti, V, Nb, Ta, Mo or W, the gap in r²SCAN+rVV10 is typically 0 to 15% below the measured edge of absorption, by our tests."], "values": {"sites": {"Ta": {"Vzz_1e21_V_per_m2": -23.2, "asymmetry": 0.27, "isotope": "181Ta", "quadrupole_coupling_size_MHz": 1780, "highest_NQR_line_MHz": 379}, "O": {"Vzz_1e21_V_per_m2": 2.59, "asymmetry": 0.47, "Vzz_axis": "towards a neighbouring Ta", "isotope": "17O", "quadrupole_coupling_size_MHz": 1.6, "highest_NQR_line_MHz": 0.463}, "F1": {"Vzz_1e21_V_per_m2": 11.0, "asymmetry": 0.36}, "F2": {"Vzz_1e21_V_per_m2": 5.06, "asymmetry": 0.22}}}, "structure": {"cell": {"a": 8.191, "b": 5.57, "c": 5.6}, "sites": [["Ta", "4c", 0, 0.2239, 0.25], ["O", "4a", 0, 0, 0], ["F", "4b", 0, 0.5, 0], ["F", "8g", 0.2245, 0.2899, 0.25]], "relaxed_in": "r²SCAN+rVV10", "starting_structure": "a calculated one from the Open Quantum Materials Database"}, "ground_state": {"method": "r²SCAN+rVV10", "program": "dft", "energy_above_hull_meV_per_atom": 0, "magnetic_order": "none"}, "notes_on_the_results": {"notes": ["By Löwdin's projections, O's p orbital along the axis of Vzz holds 1.58 electrons, and the two across it 1.65 each on average. These counts move charge from anions to cations, so they compare only between sites with like neighbours, and to about 0.03 electron. In our tests an imbalance of under 0.2 electron followed the gradient poorly."]}, "run_times": {"this_property": ["r²SCAN+rVV10 single point with electric field gradients (10 atoms, 300 k-points): 11 s on 4 vCPUs (AMD EPYC).", "r²SCAN+rVV10 single point (10 atoms, 300 k-points): 13 s on 4 vCPUs (AMD EPYC).", "Together these used 96 vCPU-seconds."]}}